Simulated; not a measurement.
{"formula": "ScVO4", "space_group": "I4_1/amd", "property": "elastic stiffness", "method": {"name": "r²SCAN, from the stresses under strains of about 1% with the atoms relaxed, at 0 K", "program": "dft", "known_error": "In our tests of r²SCAN on semiconductors and insulators without moments, the bulk modulus was typically 6% from the measured one (167 crystals), and the shear modulus 4%, mostly too high (57)."}, "notes": ["The constants are the independent ones, in Voigt's notation, with x along a and y in the plane of a and b.", "The first three moduli are a polycrystal's, as Hill's means of Reuss's and Voigt's bounds, and they give the sound speeds and the Debye temperature. The hydrostatic bulk modulus is a single crystal's, in the limit of zero pressure. The minimum conductivity is Cahill's estimate of what vibrations alone would carry in the same solid fully disordered, at high temperature, and isn't the crystal's.", "An elastically stable crystal can still have unstable vibrations.", "The remaining notes are on the crystal's structure and ground state.", "In our tests on thirteen oxides of pentavalent V, the gap in r²SCAN was from 13% narrower than the measured one to 30% wider, and more often wider."], "caution": "Some of these results are doubtful; see the notes after them.", "values": {"bulk_modulus_GPa": 165, "shear_modulus_GPa": 47.2, "young_modulus_GPa": 129, "poisson_ratio": 0.37, "elastically_stable": true, "elastic_constants_GPa": {"C11": 275, "C12": 88.2, "C13": 112, "C33": 316, "C44": 26.3, "C66": 35.7}, "density_g_per_cm3": 3.78, "hydrostatic_bulk_modulus_GPa": 164, "bulk_modulus_bounds_GPa": [164, 166], "shear_modulus_bounds_GPa": [39.8, 54.6], "universal_anisotropy_index": 1.9, "bulk_over_shear_modulus": 3.49, "young_moduli_along_x_y_z_GPa": [226, 226, 247], "linear_compressibilities_along_x_y_z_per_TPa": [2.27, 2.27, 1.56], "longitudinal_sound_speed_km_per_s": 7.76, "transverse_sound_speed_km_per_s": 3.54, "mean_sound_speed_km_per_s": 3.99, "debye_temperature_K": 522, "minimum_lattice_thermal_conductivity_W_per_m_K": 1.6}, "measured": ["The measured bulk modulus is 178 ± 9 GPa, compressed in silicone oil, at room temperature, by x-ray diffraction under pressure, on a powder (Errandonea et al., arXiv:0905.1206, 2009).", "Crystals usually soften as they warm, so a modulus that is measured at room temperature tends to lie below the true one at 0 K.", "Measured: bulk modulus 178 GPa (zircon, 300 K, high-pressure powder XRD).", "Measured: density 3600 kg/m³."], "structure": {"origin_choice": 2, "cell": {"a": 6.78, "c": 6.118}, "sites": [["Sc", "4a", 0, 0.75, 0.125], ["V", "4b", 0, 0.25, 0.375], ["O", "16h", 0, 0.0571, 0.197]], "relaxed_in": "r²SCAN", "starting_structure": "a measured one from the Crystallography Open Database"}, "ground_state": {"method": "r²SCAN", "program": "dft", "energy_above_hull_meV_per_atom": 0, "magnetic_order": "none"}, "notes_on_the_results": {"notes": ["The crystal is so anisotropic that its polycrystal's shear modulus, and what follows from that, is only a rough guide."]}, "run_times": {"this_property": ["r²SCAN relaxation in a fixed cell for the elastic constants, 2 runs (12 atoms, 5×5×5 k-mesh, 8 steps): 25 to 34 s each on 16 vCPUs.", "r²SCAN relaxation in a fixed cell for the elastic constants, 3 runs (12 atoms, 5×5×5 k-mesh): from 5 s (1 step) to 15 s (4 steps) on 4 vCPUs (AMD EPYC), summing to 34 s.", "Together these used 18 vCPU-minutes."]}}